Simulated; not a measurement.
{"formula": "Zr5MoZn4", "space_group": "P4/mmm", "property": "electric field gradients and quadrupole couplings", "method": {"name": "r²SCAN", "program": "dft", "known_error": "In our tests on 74 crystals, 83 quadrupole couplings of various elements lay typically 10% from the measured ones, and within 25% four times in five, though small ones can be far off."}, "notes": ["The gradients are for atoms at rest. Vzz is the tensor's principal value of largest size. A coupling is the size of eQVzz/h, for the isotope's tabulated quadrupole moment Q (Stone, IAEA, INDC(NDS)-0833, 2021). A site's number counts its element's sites in the structure's order."], "caution": "Some of these results are doubtful; see the notes after them.", "values": {"sites": {"Zr1": {"Vzz_1e21_V_per_m2": 0.6, "asymmetry": 0.0, "isotope": "91Zr", "quadrupole_coupling_size_MHz": 2.54, "highest_NQR_line_MHz": 0.763}, "Zr2": {"Vzz_1e21_V_per_m2": 1.37, "asymmetry": 0.0, "isotope": "91Zr", "quadrupole_coupling_size_MHz": 5.83, "highest_NQR_line_MHz": 1.75}, "Zr3": {"Vzz_1e21_V_per_m2": 0.62, "asymmetry": 0.0, "isotope": "91Zr", "quadrupole_coupling_size_MHz": 2.65, "highest_NQR_line_MHz": 0.794}, "Mo": {"Vzz_1e21_V_per_m2": 8.8, "asymmetry": 0.0, "isotope": "95Mo", "quadrupole_coupling_size_MHz": 4.68, "highest_NQR_line_MHz": 1.4}, "Zn1": {"Vzz_1e21_V_per_m2": -0.35, "asymmetry": 0.0, "Vzz_axis": "along c", "isotope": "67Zn", "quadrupole_coupling_size_MHz": 1.02, "highest_NQR_line_MHz": 0.307}, "Zn2": {"Vzz_1e21_V_per_m2": -0.04}}}, "structure": {"cell": {"a": 3.37, "c": 16.313}, "sites": [["Zr", "1a", 0, 0, 0], ["Zr", "2g", 0, 0, 0.2007], ["Zr", "2g", 0, 0, 0.4039], ["Mo", "1d", 0.5, 0.5, 0.5], ["Zn", "2h", 0.5, 0.5, 0.0999], ["Zn", "2h", 0.5, 0.5, 0.3007]], "relaxed_in": "r²SCAN", "starting_structure": "a calculated one from the Alexandria database"}, "ground_state": {"method": "r²SCAN", "program": "dft", "energy_above_hull_meV_per_atom": 10, "magnetic_order": "none"}, "notes_on_the_results": {"notes": ["At Zn2, a coarser mesh of k-points changes the gradient by 18%.", "At Zr1, Zr2, Zr3 and Mo, a coarser mesh of k-points may change the gradient by up to a quarter, or by 0.04 × 10²¹ V/m² where it is small.", "At Zn2 the asymmetry comes out as 0.00, with Vzz along c, and 67Zn's coupling and highest NQR line as 0.114 and 0.034 MHz. Only Vzz is given as a value, and it shows only that the gradient is near zero, since in a metal so small a one may be mostly the k-mesh's noise."]}, "run_times": {"this_property": ["r²SCAN single point with electric field gradients (10 atoms, 2,166 k-points): 18 s on 16 vCPUs (AMD EPYC).", "r²SCAN single point with electric field gradients (10 atoms, 1,024 k-points): 33 s on 4 vCPUs (AMD EPYC).", "Together these used 7.0 vCPU-minutes."]}}